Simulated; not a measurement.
{"material": "Bi on InP(110)", "family": "semiconductors under one contact", "design": {"semiconductor": "InP", "face": "(110)", "contact": "Bi"}, "name": "Bi on InP(110)", "semiconductor": "InP", "semiconductor_face": "(110)", "contact": "Bi", "contact_structure": "arsenic type", "contact_space_group": "R-3m", "spin": "none, so any magnetic order is left out", "terminating_element": null, "segregated_element": null, "method": "Periodic cells of alternating semiconductor and contact, each with two interfaces and its own orientation of the contact, which takes the strain. The learned potential PET-MAD chose each cell's endings and arrangement. Our DFT code then relaxed all but the semiconductor's middle in r²SCAN (PAW, 480 eV). A barrier joins r²SCAN's Fermi level to the bulk's HSE06 band edges through the electrostatic potential in that middle, with spin–orbit coupling in the valence edge. It and the interface energy are means of the cell's two interfaces. The interface energy is against the bulk semiconductor and the strained contact, whose strain energy is the learned potential's, at the chemical potentials given, which are in the middle of any range that is left free, and against the pure element for any added atoms. That with no reservoir has each cell at the potentials that favour it least, of those that the two crystals allow. A relaxation has settled once its forces are under 0.12 eV/Å and the next step promises under 0.03 eV, or once they are under 0.35 eV/Å and two steps have gained under 0.03 eV.", "check_against_measurements": {"summary": "The calculated electron barriers were compared with 84 published values, for cleanly laid metals and a few silicides on 16 semiconductors, and their difference between two semiconductors under one contact was 0.42 eV off (root mean square), or 0.38 eV without two partly finished cases. Diamond, SiC, GaN and ZnO were then set aside, as their barriers had been 0.6 to 1.2 eV off in separate checks of changing the contact, and on the other eleven it was 0.30 eV off, against 0.58 eV for predicting none, with barriers that were 0.16 eV too low on average, and nearly 0.4 eV on ZnS, ZnTe and CdTe. The difference between two contacts on one III–V crystal was worse than predicting none, and so was that between two nitrides or other such compounds on Si or Ge. On Ge, counting a later comparison, six of the seven contacts that were calculated under 0.35 eV measure 0.49 to 0.60. The ordered alloys, InAs, GaSb, AlSb, AlP, BP, BAs, BeTe, CdSe, the polar faces of CdS, compound contacts on any of these but Si and Ge, hole barriers, interface energies and the effect of changing the face are unchecked.", "properties": {"electron barrier": {"bar": "missed, with an error in a change of 0.42 eV, against a bar of 0.40 and 1.50 for predicting no change, once two partly finished cases are counted", "least_change_taken_as_resolved": "0.45 eV"}}, "failed": {"a barrier's change between two contacts on one III–V crystal": "an error in a change of 0.22 eV, against a bar of 0.40 and 0.17 for predicting no change", "a barrier's change between two nitrides or other such compounds on Si or Ge": "an error in a change of 0.36 eV, against a bar of 0.40 and 0.26 for predicting no change"}}, "notes": ["every interface is clean and at 0 K; the search lets the outer 3 to 4 Å of each crystal mix, which for a reactive metal can take up most or all of the contact, as that may be only 11 Å thick", "the search is short and can miss the lowest arrangement, and the barriers have no image lowering or band bending", "the k-mesh is shifted to leave out the zone's centre, so states at a band's very edge aren't sampled; a negative barrier means that the Fermi level lies in the band, and its size is rough", "VASP supplied the band edges' small steps from the k-mesh to the true extrema, and the spin–orbit shift"], "electron_barrier_eV": 0.47, "hole_barrier_eV": 0.86, "hse06_band_gap_eV": 1.34, "interface_energy_J_per_m2": 0.56, "interface_energy_with_no_reservoir_J_per_m2": 0.59, "values_are": "means over the cells", "cells_without_a_result": 0, "barrier_standard_error_eV": 0.07, "barrier_standard_error_is": "from the 0.14 eV by which such a contact's cells usually scatter", "chemical_potentials_against_the_elements_eV": {"In": -0.38, "P": -0.38, "Bi": 0.0}, "cells": [{"contact_face": "(0001)", "contact_strains_percent": [6.4, 4.2], "area_angstrom2": 98.6, "formula": "Bi37In53P52", "electron_barrier_eV": 0.49, "hole_barrier_eV": 0.84, "interface_energy_J_per_m2": 0.47, "k_mesh": [4, 2, 1], "largest_force_eV_per_angstrom": 0.039, "relaxation_settled": true, "thickest_mixed_layer_angstrom": 0.0, "contact_atoms": 37, "contact_atoms_over_3.6_angstrom_from_the_semiconductors": 21, "structure_from_the_learned_potential": {"lattice_angstrom": [[-8.349, 0.0, 0.0], [-4.174, -11.807, 0.0], [-0.002, -6.933, 42.797]], "species": ["Bi", "Bi", "Bi", "Bi", "Bi", "Bi", "Bi", "Bi", "In", "In", "In", "In", "P", "P", "P", "P", "In", "P", "P", "In", "P", "P", "In", "In", "P", "P", "In", "In", "P", "In", "In", "P", "In", "In", "In", "In", "P", "P", "P", "P", "In", "In", "In", "In", "P", "P", "P", "P", "In", "In", "In", "In", "P", "P", "P", "P", "In", "In", "In", "In", "P", "P", "P", "P", "In", "In", "In", "In", "P", "P", "P", "P", "In", "In", "In", "In", "P", "P", "P", "P", "P", "P", "In", "In", "In", "P", "In", "P", "In", "In", "P", "In", "P", "P", "In", "P", "P", "In", "P", "In", "P", "In", "P", "In", "In", "P", "P", "P", "In", "P", "In", "In", "In", "Bi", "Bi", "Bi", "Bi", "Bi", "Bi", "Bi", "Bi", "Bi", "Bi", "Bi", "Bi", "Bi", "Bi", "Bi", "Bi", "Bi", "Bi", "Bi", "Bi", "Bi", "Bi", "Bi", "Bi", "Bi", "Bi", "Bi", "Bi", "Bi"], "cartesian_positions_angstrom": [[-4.132, -1.352, -14.163], [-8.326, -7.24, -14.143], [-4.173, -7.218, -14.139], [-8.361, -1.353, -14.159], [-6.242, -9.395, -13.944], [-6.246, -3.482, -13.971], [-10.436, -9.373, -13.977], [-2.076, -3.535, -13.95], [-4.159, -0.058, -11.517], [-8.332, -5.958, -11.499], [-4.164, -5.955, -11.491], [-8.335, -0.059, -11.512], [-6.246, -10.341, -11.434], [-6.248, -4.427, -11.46], [-10.422, -10.353, -11.46], [-2.072, -4.453, -11.415], [-6.253, -2.925, -9.397], [-4.161, -1.472, -9.385], [-4.165, -7.385, -9.377], [-6.253, -8.838, -9.377], [-8.34, -7.384, -9.38], [-8.342, -1.473, -9.382], [-10.427, -8.85, -9.401], [-2.078, -2.938, -9.374], [-6.257, -10.337, -7.303], [-6.256, -4.424, -7.316], [-4.172, -5.9, -7.299], [-4.173, 0.004, -7.3], [-10.43, -10.329, -7.309], [0.007, 0.005, -7.299], [-8.343, -5.9, -7.3], [-2.082, -4.432, -7.298], [-6.262, -2.952, -5.218], [-2.087, -2.952, -5.218], [-6.262, -8.855, -5.218], [-10.436, -8.855, -5.218], [-8.349, -7.38, -5.218], [-4.174, -7.38, -5.218], [-4.174, -1.476, -5.218], [-8.349, -1.476, -5.218], [-4.174, 0.0, -3.131], [0.0, 0.0, -3.131], [-4.174, -5.904, -3.131], [-8.349, -5.904, -3.131], [-6.262, -4.428, -3.131], [-2.087, -4.428, -3.131], [-6.262, -10.331, -3.131], [-10.436, -10.331, -3.131], [-6.262, -8.855, -1.044], [-10.436, -8.855, -1.044], [-2.087, -2.952, -1.044], [-6.262, -2.952, -1.044], [-4.174, -1.476, -1.044], [-8.349, -1.476, -1.044], [-4.174, -7.38, -1.044], [-8.349, -7.38, -1.044], [-4.174, -5.904, 1.044], [-8.349, -5.904, 1.044], [0.0, 0.0, 1.044], [-4.174, 0.0, 1.044], [-6.262, -10.331, 1.044], [-10.436, -10.331, 1.044], [-2.087, -4.428, 1.044], [-6.262, -4.428, 1.044], [-2.087, -2.952, 3.131], [-6.262, -2.952, 3.131], [-10.436, -8.855, 3.131], [-6.262, -8.855, 3.131], [-4.174, -7.38, 3.131], [-8.349, -7.38, 3.131], [-8.349, -1.476, 3.131], [-4.174, -1.476, 3.131], [0.0, 0.0, 5.218], [-4.174, 0.0, 5.218], [-8.349, -5.904, 5.218], [-4.174, -5.904, 5.218], [-2.087, -4.428, 5.218], [-6.262, -4.428, 5.218], [-10.436, -10.331, 5.218], [-6.262, -10.331, 5.218], [-4.176, -7.398, 7.288], [-8.351, -1.477, 7.294], [-6.277, -8.849, 7.294], [-6.27, -2.956, 7.296], [-2.092, -2.956, 7.306], [-4.182, -1.478, 7.311], [-10.436, -8.865, 7.318], [-8.359, -7.376, 7.322], [-4.178, -11.778, 9.353], [-4.18, -5.922, 9.366], [-6.272, -4.463, 9.36], [-8.365, -11.788, 9.385], [-6.276, -10.326, 9.378], [-2.099, -4.449, 9.391], [-8.367, -5.928, 9.437], [-10.438, -10.304, 9.446], [-8.368, -1.517, 11.368], [-6.264, -2.954, 11.41], [-4.191, -7.406, 11.44], [-2.126, -2.936, 11.451], [-4.193, -1.472, 11.456], [-6.281, -8.844, 11.46], [-8.353, -7.371, 11.575], [-10.449, -8.847, 11.584], [-0.071, -0.116, 13.474], [-2.117, -4.499, 13.466], [-6.28, -10.378, 13.496], [-6.223, -4.362, 13.504], [-4.235, -5.968, 13.528], [-10.497, -10.459, 13.602], [-4.188, -0.1, 13.606], [-8.294, -5.875, 13.684], [-5.834, -3.124, 15.728], [-8.454, -1.764, 15.876], [-6.445, -9.223, 15.896], [-2.276, -3.848, 16.04], [-4.11, -7.28, 16.128], [-10.252, -10.004, 16.264], [-4.259, -0.774, 16.459], [-8.833, -6.439, 16.542], [-4.55, -11.079, 17.517], [-6.117, -5.396, 17.553], [-6.406, -3.535, 20.168], [-2.181, -1.12, 19.986], [-10.57, -10.596, 20.066], [-6.406, -8.22, 19.974], [-2.203, -5.87, 19.951], [-3.643, -8.188, 21.452], [-7.85, -5.927, 21.541], [-3.564, -3.543, 21.506], [-7.864, -1.057, 21.566], [-7.726, -10.601, 21.496], [-5.026, -5.901, 23.882], [-9.246, -3.532, 23.923], [-4.988, -1.172, 23.92], [-5.061, -10.658, 23.917], [-9.208, -8.234, 23.885], [-10.596, -10.606, 25.341], [-6.468, -8.236, 25.397], [-2.28, -5.905, 25.404], [-6.433, -3.542, 25.348], [-2.274, -1.184, 25.49]]}, "structure_relaxed_in_r2scan": {"lattice_angstrom": [[-8.349, 0.0, 0.0], [-4.174, -11.807, 0.0], [-0.067, -6.934, 42.736]], "species": ["Bi", "Bi", "Bi", "Bi", "Bi", "Bi", "Bi", "Bi", "In", "In", "In", "In", "P", "P", "P", "P", "In", "P", "P", "In", "P", "P", "In", "In", "P", "P", "In", "In", "P", "In", "In", "P", "In", "In", "In", "In", "P", "P", "P", "P", "In", "In", "In", "In", "P", "P", "P", "P", "In", "In", "In", "In", "P", "P", "P", "P", "In", "In", "In", "In", "P", "P", "P", "P", "In", "In", "In", "In", "P", "P", "P", "P", "In", "In", "In", "In", "P", "P", "P", "P", "P", "P", "In", "In", "In", "P", "In", "P", "In", "In", "P", "In", "P", "P", "In", "P", "P", "In", "P", "In", "P", "In", "P", "In", "In", "P", "P", "P", "In", "P", "In", "In", "In", "Bi", "Bi", "Bi", "Bi", "Bi", "Bi", "Bi", "Bi", "Bi", "Bi", "Bi", "Bi", "Bi", "Bi", "Bi", "Bi", "Bi", "Bi", "Bi", "Bi", "Bi", "Bi", "Bi", "Bi", "Bi", "Bi", "Bi", "Bi", "Bi"], "cartesian_positions_angstrom": [[-4.131, -1.342, -14.194], [-8.36, -7.236, -14.168], [-4.145, -7.201, -14.168], [-8.382, -1.333, -14.167], [-6.237, -9.354, -13.935], [-6.262, -3.459, -13.966], [-10.445, -9.4, -13.966], [-2.077, -3.531, -13.933], [-4.164, -0.068, -11.535], [-8.338, -5.972, -11.512], [-4.169, -5.969, -11.508], [-8.343, -0.072, -11.516], [-6.252, -10.35, -11.454], [-6.254, -4.439, -11.479], [-10.43, -10.368, -11.459], [-2.079, -4.47, -11.413], [-6.255, -2.933, -9.406], [-4.165, -1.473, -9.398], [-4.171, -7.386, -9.386], [-6.257, -8.847, -9.386], [-8.341, -7.384, -9.386], [-8.345, -1.475, -9.384], [-10.43, -8.85, -9.403], [-2.081, -2.941, -9.378], [-6.259, -10.334, -7.307], [-6.257, -4.422, -7.319], [-4.172, -5.9, -7.305], [-4.173, 0.003, -7.307], [-10.432, -10.327, -7.311], [0.007, 0.007, -7.302], [-8.344, -5.898, -7.305], [-2.084, -4.43, -7.3], [-6.262, -2.952, -5.218], [-2.087, -2.952, -5.218], [-6.262, -8.855, -5.218], [-10.436, -8.855, -5.218], [-8.349, -7.38, -5.218], [-4.174, -7.38, -5.218], [-4.174, -1.476, -5.218], [-8.349, -1.476, -5.218], [-4.174, 0.0, -3.131], [0.0, 0.0, -3.131], [-4.174, -5.904, -3.131], [-8.349, -5.904, -3.131], [-6.262, -4.428, -3.131], [-2.087, -4.428, -3.131], [-6.262, -10.331, -3.131], [-10.436, -10.331, -3.131], [-6.262, -8.855, -1.044], [-10.436, -8.855, -1.044], [-2.087, -2.952, -1.044], [-6.262, -2.952, -1.044], [-4.174, -1.476, -1.044], [-8.349, -1.476, -1.044], [-4.174, -7.38, -1.044], [-8.349, -7.38, -1.044], [-4.174, -5.904, 1.044], [-8.349, -5.904, 1.044], [0.0, 0.0, 1.044], [-4.174, 0.0, 1.044], [-6.262, -10.331, 1.044], [-10.436, -10.331, 1.044], [-2.087, -4.428, 1.044], [-6.262, -4.428, 1.044], [-2.087, -2.952, 3.131], [-6.262, -2.952, 3.131], [-10.436, -8.855, 3.131], [-6.262, -8.855, 3.131], [-4.174, -7.38, 3.131], [-8.349, -7.38, 3.131], [-8.349, -1.476, 3.131], [-4.174, -1.476, 3.131], [0.0, 0.0, 5.218], [-4.174, 0.0, 5.218], [-8.349, -5.904, 5.218], [-4.174, -5.904, 5.218], [-2.087, -4.428, 5.218], [-6.262, -4.428, 5.218], [-10.436, -10.331, 5.218], [-6.262, -10.331, 5.218], [-4.174, -7.395, 7.289], [-8.35, -1.475, 7.296], [-6.274, -8.848, 7.299], [-6.267, -2.955, 7.302], [-2.089, -2.955, 7.313], [-4.18, -1.477, 7.313], [-10.432, -8.865, 7.325], [-8.358, -7.374, 7.324], [-4.172, -11.777, 9.359], [-4.175, -5.92, 9.366], [-6.267, -4.459, 9.37], [-8.363, -11.791, 9.393], [-6.274, -10.328, 9.382], [-2.093, -4.449, 9.396], [-8.359, -5.93, 9.446], [-10.436, -10.3, 9.457], [-8.358, -1.52, 11.374], [-6.251, -2.955, 11.424], [-4.187, -7.408, 11.438], [-2.12, -2.936, 11.458], [-4.184, -1.47, 11.47], [-6.274, -8.851, 11.465], [-8.342, -7.371, 11.586], [-10.439, -8.846, 11.602], [-0.041, -0.133, 13.486], [-2.124, -4.498, 13.476], [-6.252, -10.393, 13.503], [-6.226, -4.346, 13.535], [-4.244, -5.962, 13.518], [-10.475, -10.462, 13.626], [-4.166, -0.092, 13.616], [-8.295, -5.863, 13.69], [-5.816, -3.154, 15.796], [-8.414, -1.757, 15.909], [-6.439, -9.222, 15.87], [-2.24, -3.846, 16.052], [-4.099, -7.303, 16.106], [-10.238, -10.063, 16.31], [-4.228, -0.811, 16.469], [-8.84, -6.43, 16.547], [-4.586, -11.079, 17.53], [-6.1, -5.455, 17.567], [-6.442, -3.488, 20.149], [-2.219, -1.137, 19.97], [-10.563, -10.578, 20.038], [-6.418, -8.214, 19.944], [-2.247, -5.858, 19.92], [-3.654, -8.179, 21.469], [-7.871, -5.91, 21.532], [-3.603, -3.538, 21.526], [-7.884, -1.035, 21.587], [-7.738, -10.594, 21.515], [-5.003, -5.89, 23.861], [-9.244, -3.532, 23.914], [-4.978, -1.153, 23.891], [-5.053, -10.639, 23.903], [-9.193, -8.236, 23.853], [-10.594, -10.589, 25.342], [-6.441, -8.216, 25.408], [-2.268, -5.924, 25.42], [-6.425, -3.52, 25.349], [-2.249, -1.182, 25.503]]}}, {"contact_face": "(11-20)", "contact_strains_percent": [6.4, -4.9], "area_angstrom2": 98.6, "formula": "Bi36In50P50", "electron_barrier_eV": 0.54, "hole_barrier_eV": 0.8, "interface_energy_J_per_m2": 0.56, "k_mesh": [4, 2, 1], "largest_force_eV_per_angstrom": 0.052, "relaxation_settled": true, "thickest_mixed_layer_angstrom": 0.0, "contact_atoms": 36, "contact_atoms_over_3.6_angstrom_from_the_semiconductors": 24, "structure_from_the_learned_potential": {"lattice_angstrom": [[8.349, 0.0, 0.0], [0.0, 11.807, 0.0], [-1.155, 4.085, 41.168]], "species": ["Bi", "Bi", "Bi", "Bi", "Bi", "Bi", "Bi", "Bi", "Bi", "Bi", "Bi", "Bi", "In", "In", "P", "P", "In", "P", "In", "P", "P", "In", "In", "P", "In", "P", "P", "In", "In", "P", "In", "P", "P", "In", "P", "In", "P", "P", "In", "In", "P", "In", "In", "In", "In", "In", "P", "P", "P", "P", "In", "In", "In", "In", "P", "P", "P", "P", "In", "In", "In", "In", "P", "P", "P", "P", "In", "In", "In", "In", "P", "P", "P", "P", "In", "In", "In", "In", "P", "P", "P", "P", "In", "In", "In", "In", "P", "P", "P", "P", "P", "P", "In", "In", "P", "In", "In", "P", "P", "In", "P", "In", "In", "P", "P", "In", "P", "P", "P", "In", "In", "In", "Bi", "Bi", "Bi", "Bi", "Bi", "Bi", "Bi", "Bi", "Bi", "Bi", "Bi", "Bi", "Bi", "Bi", "Bi", "Bi", "Bi", "Bi", "Bi", "Bi", "Bi", "Bi", "Bi", "Bi"], "cartesian_positions_angstrom": [[1.557, 1.451, -18.599], [1.754, 7.042, -18.481], [7.481, 3.248, -18.188], [4.287, 5.35, -18.386], [4.485, 10.931, -18.298], [6.981, 9.17, -18.264], [6.365, 7.148, -15.964], [0.94, 0.501, -15.472], [0.864, 6.305, -15.396], [3.978, 0.238, -15.404], [4.181, 4.683, -14.249], [6.47, 2.744, -13.983], [6.343, 8.919, -13.681], [2.037, 2.749, -13.64], [4.062, 10.129, -13.586], [8.435, 10.464, -13.596], [1.874, 8.626, -13.56], [0.118, 4.477, -13.476], [4.221, 5.888, -11.594], [6.252, 1.483, -11.566], [6.291, 7.449, -11.524], [4.156, 11.736, -11.525], [8.37, 11.81, -11.44], [2.116, 1.456, -11.436], [8.335, 5.926, -11.371], [2.112, 7.34, -11.379], [4.199, 4.46, -9.444], [6.243, 2.947, -9.432], [6.274, 8.847, -9.398], [4.202, 10.335, -9.386], [2.126, 2.971, -9.389], [8.352, 10.335, -9.361], [8.348, 4.391, -9.351], [2.102, 8.876, -9.36], [6.262, 1.483, -7.326], [4.184, 5.896, -7.318], [2.1, 1.484, -7.305], [6.267, 7.378, -7.306], [4.18, 11.813, -7.3], [8.349, 5.904, -7.292], [2.095, 7.372, -7.295], [8.353, 11.824, -7.292], [2.087, 2.952, -5.218], [2.087, 8.855, -5.218], [6.262, 2.952, -5.218], [6.262, 8.855, -5.218], [0.0, 10.331, -5.218], [0.0, 4.428, -5.218], [4.174, 10.331, -5.218], [4.174, 4.428, -5.218], [4.174, 5.904, -3.131], [4.174, 0.0, -3.131], [0.0, 5.904, -3.131], [0.0, 0.0, -3.131], [2.087, 1.476, -3.131], [2.087, 7.38, -3.131], [6.262, 1.476, -3.131], [6.262, 7.38, -3.131], [6.262, 8.855, -1.044], [6.262, 2.952, -1.044], [2.087, 8.855, -1.044], [2.087, 2.952, -1.044], [4.174, 4.428, -1.044], [4.174, 10.331, -1.044], [0.0, 4.428, -1.044], [0.0, 10.331, -1.044], [0.0, 0.0, 1.044], [0.0, 5.904, 1.044], [4.174, 0.0, 1.044], [4.174, 5.904, 1.044], [6.262, 7.38, 1.044], [6.262, 1.476, 1.044], [2.087, 7.38, 1.044], [2.087, 1.476, 1.044], [2.087, 2.952, 3.131], [2.087, 8.855, 3.131], [6.262, 2.952, 3.131], [6.262, 8.855, 3.131], [0.0, 10.331, 3.131], [0.0, 4.428, 3.131], [4.174, 10.331, 3.131], [4.174, 4.428, 3.131], [4.174, 5.904, 5.218], [4.174, 0.0, 5.218], [0.0, 5.904, 5.218], [0.0, 0.0, 5.218], [2.087, 1.476, 5.218], [2.087, 7.38, 5.218], [6.262, 1.476, 5.218], [6.262, 7.38, 5.218], [8.325, 4.388, 7.275], [8.327, 10.315, 7.28], [2.086, 8.868, 7.29], [2.108, 2.976, 7.292], [4.186, 10.325, 7.301], [6.25, 8.825, 7.325], [6.222, 2.941, 7.325], [4.183, 4.461, 7.346], [2.077, 7.323, 9.298], [8.306, 5.899, 9.319], [2.084, 1.45, 9.329], [8.336, 11.814, 9.336], [4.13, 11.742, 9.427], [6.256, 7.423, 9.453], [6.222, 1.486, 9.467], [4.182, 5.861, 9.518], [0.085, 4.468, 11.44], [8.405, 10.459, 11.485], [4.023, 10.136, 11.484], [1.854, 8.622, 11.474], [1.993, 2.713, 11.542], [6.305, 8.932, 11.581], [6.431, 2.732, 11.898], [4.118, 4.636, 12.168], [3.861, 0.223, 13.311], [0.905, 6.339, 13.338], [0.837, 0.478, 13.36], [6.411, 7.216, 13.912], [7.186, 9.154, 16.145], [4.79, 11.084, 16.212], [4.4, 5.504, 16.298], [7.567, 3.394, 16.066], [1.923, 7.274, 16.345], [1.803, 1.797, 16.352], [5.971, 1.64, 18.062], [0.138, 5.37, 18.207], [3.006, 9.493, 18.21], [6.032, 7.201, 18.279], [0.66, 11.468, 18.194], [3.493, 3.435, 18.374], [1.594, 1.402, 20.648], [4.637, 5.504, 21.122], [7.21, 9.343, 20.842], [2.196, 7.329, 20.748], [4.751, 11.201, 20.827], [7.561, 3.336, 20.684]]}, "structure_relaxed_in_r2scan": {"lattice_angstrom": [[8.349, 0.0, 0.0], [0.0, 11.807, 0.0], [-1.16, 4.051, 41.132]], "species": ["Bi", "Bi", "Bi", "Bi", "Bi", "Bi", "Bi", "Bi", "Bi", "Bi", "Bi", "Bi", "In", "In", "P", "P", "In", "P", "In", "P", "P", "In", "In", "P", "In", "P", "P", "In", "In", "P", "In", "P", "P", "In", "P", "In", "P", "P", "In", "In", "P", "In", "In", "In", "In", "In", "P", "P", "P", "P", "In", "In", "In", "In", "P", "P", "P", "P", "In", "In", "In", "In", "P", "P", "P", "P", "In", "In", "In", "In", "P", "P", "P", "P", "In", "In", "In", "In", "P", "P", "P", "P", "In", "In", "In", "In", "P", "P", "P", "P", "P", "P", "In", "In", "P", "In", "In", "P", "P", "In", "P", "In", "In", "P", "P", "In", "P", "P", "P", "In", "In", "In", "Bi", "Bi", "Bi", "Bi", "Bi", "Bi", "Bi", "Bi", "Bi", "Bi", "Bi", "Bi", "Bi", "Bi", "Bi", "Bi", "Bi", "Bi", "Bi", "Bi", "Bi", "Bi", "Bi", "Bi"], "cartesian_positions_angstrom": [[1.603, 1.48, -18.629], [1.761, 7.115, -18.52], [7.498, 3.224, -18.111], [4.244, 5.354, -18.358], [4.471, 10.903, -18.238], [6.99, 9.166, -18.211], [6.382, 7.137, -15.971], [0.921, 0.487, -15.446], [0.896, 6.297, -15.44], [3.997, 0.248, -15.398], [4.162, 4.608, -14.244], [6.47, 2.699, -13.968], [6.344, 8.95, -13.708], [1.972, 2.764, -13.633], [4.055, 10.142, -13.593], [8.465, 10.462, -13.594], [1.892, 8.598, -13.628], [0.055, 4.494, -13.507], [4.21, 5.894, -11.606], [6.256, 1.46, -11.559], [6.28, 7.456, -11.554], [4.149, 11.732, -11.53], [8.381, 11.799, -11.424], [2.11, 1.461, -11.441], [8.325, 5.926, -11.392], [2.096, 7.346, -11.409], [4.195, 4.465, -9.452], [6.239, 2.943, -9.437], [6.261, 8.839, -9.409], [4.189, 10.333, -9.389], [2.119, 2.979, -9.394], [8.345, 10.319, -9.358], [8.339, 4.397, -9.362], [2.099, 8.863, -9.373], [6.26, 1.485, -7.324], [4.184, 5.896, -7.322], [2.096, 1.487, -7.309], [6.264, 7.378, -7.308], [4.18, 11.814, -7.303], [8.347, 5.902, -7.298], [2.093, 7.37, -7.295], [8.351, 11.824, -7.296], [2.087, 2.952, -5.218], [2.087, 8.855, -5.218], [6.262, 2.952, -5.218], [6.262, 8.855, -5.218], [0.0, 10.331, -5.218], [0.0, 4.428, -5.218], [4.174, 10.331, -5.218], [4.174, 4.428, -5.218], [4.174, 5.904, -3.131], [4.174, 0.0, -3.131], [0.0, 5.904, -3.131], [0.0, 0.0, -3.131], [2.087, 1.476, -3.131], [2.087, 7.38, -3.131], [6.262, 1.476, -3.131], [6.262, 7.38, -3.131], [6.262, 8.855, -1.044], [6.262, 2.952, -1.044], [2.087, 8.855, -1.044], [2.087, 2.952, -1.044], [4.174, 4.428, -1.044], [4.174, 10.331, -1.044], [0.0, 4.428, -1.044], [0.0, 10.331, -1.044], [0.0, 0.0, 1.044], [0.0, 5.904, 1.044], [4.174, 0.0, 1.044], [4.174, 5.904, 1.044], [6.262, 7.38, 1.044], [6.262, 1.476, 1.044], [2.087, 7.38, 1.044], [2.087, 1.476, 1.044], [2.087, 2.952, 3.131], [2.087, 8.855, 3.131], [6.262, 2.952, 3.131], [6.262, 8.855, 3.131], [0.0, 10.331, 3.131], [0.0, 4.428, 3.131], [4.174, 10.331, 3.131], [4.174, 4.428, 3.131], [4.174, 5.904, 5.218], [4.174, 0.0, 5.218], [0.0, 5.904, 5.218], [0.0, 0.0, 5.218], [2.087, 1.476, 5.218], [2.087, 7.38, 5.218], [6.262, 1.476, 5.218], [6.262, 7.38, 5.218], [8.325, 4.398, 7.282], [8.329, 10.308, 7.279], [2.087, 8.86, 7.3], [2.106, 2.98, 7.296], [4.18, 10.327, 7.307], [6.246, 8.824, 7.33], [6.225, 2.942, 7.328], [4.182, 4.467, 7.353], [2.074, 7.338, 9.33], [8.309, 5.906, 9.332], [2.089, 1.457, 9.341], [8.358, 11.799, 9.336], [4.135, 11.739, 9.439], [6.26, 7.442, 9.478], [6.238, 1.464, 9.458], [4.186, 5.881, 9.522], [0.031, 4.484, 11.459], [8.444, 10.458, 11.509], [4.037, 10.154, 11.509], [1.887, 8.602, 11.544], [1.945, 2.756, 11.531], [6.322, 8.949, 11.626], [6.447, 2.684, 11.876], [4.136, 4.592, 12.161], [3.902, 0.234, 13.342], [0.965, 6.323, 13.382], [0.854, 0.488, 13.357], [6.438, 7.152, 13.906], [7.202, 9.111, 16.129], [4.789, 11.015, 16.185], [4.343, 5.522, 16.257], [7.564, 3.381, 15.982], [1.928, 7.355, 16.34], [1.82, 1.824, 16.367], [5.932, 1.611, 17.92], [0.123, 5.355, 18.145], [2.976, 9.533, 18.218], [6.006, 7.176, 18.229], [0.63, 11.494, 18.175], [3.524, 3.457, 18.381], [1.604, 1.449, 20.552], [4.606, 5.453, 21.205], [7.192, 9.324, 20.896], [2.215, 7.319, 20.697], [4.739, 11.175, 20.861], [7.61, 3.409, 20.624]]}}, {"contact_face": "(10-11)", "contact_strains_percent": [5.9, -5.3], "area_angstrom2": 98.6, "formula": "Bi37In52P50", "electron_barrier_eV": 0.48, "hole_barrier_eV": 0.86, "interface_energy_J_per_m2": 0.59, "rough_electron_barriers_at_the_semiconductors_upper_and_lower_faces_from_the_field_in_its_middle_eV": [0.53, 0.43], "k_mesh": [4, 2, 1], "largest_force_eV_per_angstrom": 0.106, "relaxation_settled": true, "thickest_mixed_layer_angstrom": 0.0, "contact_atoms": 37, "contact_atoms_over_3.6_angstrom_from_the_semiconductors": 22, "structure_from_the_learned_potential": {"lattice_angstrom": [[-8.349, 0.0, 0.0], [-4.174, -11.807, 0.0], [-1.61, 5.726, 41.568]], "species": ["Bi", "Bi", "Bi", "Bi", "Bi", "Bi", "Bi", "Bi", "Bi", "In", "In", "P", "In", "P", "In", "P", "In", "P", "In", "P", "P", "In", "P", "In", "P", "P", "In", "P", "In", "In", "In", "P", "P", "In", "In", "P", "P", "In", "P", "In", "In", "In", "In", "In", "P", "P", "P", "P", "In", "In", "In", "In", "P", "P", "P", "P", "In", "In", "In", "In", "P", "P", "P", "P", "In", "In", "In", "In", "P", "P", "P", "P", "In", "In", "In", "In", "P", "P", "P", "P", "In", "In", "In", "In", "P", "P", "P", "P", "In", "In", "P", "P", "P", "In", "P", "In", "P", "In", "In", "P", "In", "In", "P", "P", "P", "In", "P", "In", "P", "In", "In", "Bi", "Bi", "Bi", "Bi", "Bi", "Bi", "Bi", "Bi", "Bi", "Bi", "Bi", "Bi", "Bi", "Bi", "Bi", "Bi", "Bi", "Bi", "Bi", "Bi", "Bi", "Bi", "Bi", "Bi", "Bi", "Bi", "Bi", "Bi"], "cartesian_positions_angstrom": [[-6.048, -1.61, -17.302], [-10.078, -8.418, -17.404], [-2.268, -3.928, -16.227], [-6.461, -10.392, -16.361], [-5.548, -4.387, -16.064], [-0.59, -1.181, -16.108], [-8.396, -6.091, -15.946], [-9.067, -11.405, -15.242], [-4.062, -7.137, -14.297], [-6.217, -8.944, -13.759], [-6.216, -3.035, -13.545], [-8.344, -1.581, -13.527], [-2.156, -2.976, -13.469], [-8.27, -7.368, -13.589], [-10.306, -8.923, -13.54], [-4.22, -1.414, -13.392], [-4.16, -6.011, -11.606], [-6.257, -10.282, -11.546], [-0.008, 0.037, -11.524], [-2.114, -4.466, -11.424], [-6.217, -4.471, -11.447], [-8.335, -5.873, -11.488], [-10.424, -10.329, -11.416], [-8.325, -11.767, -11.335], [-4.175, -7.363, -9.419], [-8.337, -1.463, -9.429], [-6.245, -8.841, -9.421], [-8.344, -7.381, -9.41], [-2.065, -2.96, -9.37], [-6.252, -2.955, -9.394], [-10.449, -8.824, -9.355], [-4.153, -1.492, -9.317], [-6.251, -10.32, -7.325], [-4.176, -5.9, -7.315], [0.0, -0.005, -7.314], [-2.075, -4.44, -7.293], [-6.263, -4.426, -7.304], [-8.339, -5.914, -7.309], [-10.435, -10.334, -7.298], [-4.164, 0.02, -7.272], [-6.262, -2.952, -5.218], [-2.087, -2.952, -5.218], [-6.262, -8.855, -5.218], [-10.436, -8.855, -5.218], [-8.349, -7.38, -5.218], [-4.174, -7.38, -5.218], [-4.174, -1.476, -5.218], [-8.349, -1.476, -5.218], [-4.174, 0.0, -3.131], [0.0, 0.0, -3.131], [-4.174, -5.904, -3.131], [-8.349, -5.904, -3.131], [-6.262, -4.428, -3.131], [-2.087, -4.428, -3.131], [-6.262, -10.331, -3.131], [-10.436, -10.331, -3.131], [-6.262, -8.855, -1.044], [-10.436, -8.855, -1.044], [-2.087, -2.952, -1.044], [-6.262, -2.952, -1.044], [-4.174, -1.476, -1.044], [-8.349, -1.476, -1.044], [-4.174, -7.38, -1.044], [-8.349, -7.38, -1.044], [-4.174, -5.904, 1.044], [-8.349, -5.904, 1.044], [0.0, 0.0, 1.044], [-4.174, 0.0, 1.044], [-6.262, -10.331, 1.044], [-10.436, -10.331, 1.044], [-2.087, -4.428, 1.044], [-6.262, -4.428, 1.044], [-2.087, -2.952, 3.131], [-6.262, -2.952, 3.131], [-10.436, -8.855, 3.131], [-6.262, -8.855, 3.131], [-4.174, -7.38, 3.131], [-8.349, -7.38, 3.131], [-8.349, -1.476, 3.131], [-4.174, -1.476, 3.131], [0.0, 0.0, 5.218], [-4.174, 0.0, 5.218], [-8.349, -5.904, 5.218], [-4.174, -5.904, 5.218], [-2.087, -4.428, 5.218], [-6.262, -4.428, 5.218], [-10.436, -10.331, 5.218], [-6.262, -10.331, 5.218], [-6.253, -8.846, 7.292], [-10.46, -8.838, 7.296], [-8.354, -1.503, 7.301], [-4.176, -1.503, 7.289], [-8.352, -7.388, 7.281], [-6.264, -2.955, 7.317], [-4.186, -7.348, 7.331], [-2.099, -2.976, 7.33], [-6.249, -10.393, 9.309], [-8.327, -0.026, 9.385], [-8.336, -5.871, 9.322], [-10.415, -10.356, 9.345], [-4.164, -0.037, 9.368], [-4.221, -5.886, 9.447], [-6.266, -4.366, 9.46], [-2.108, -4.435, 9.444], [-4.252, -7.561, 11.397], [-6.368, -9.063, 11.473], [-8.309, -7.364, 11.371], [-10.4, -8.879, 11.422], [-8.423, -1.496, 11.5], [-2.158, -3.028, 11.596], [-6.675, -3.34, 11.833], [-4.366, -1.241, 11.986], [-7.617, -5.81, 13.437], [-7.182, -10.854, 13.71], [-8.507, -0.217, 13.854], [-3.965, -6.999, 13.985], [-1.983, -4.636, 14.091], [-10.63, -9.673, 14.225], [-6.311, -2.695, 15.088], [-8.942, -2.779, 16.716], [-9.269, -12.176, 16.923], [-4.901, -9.855, 16.894], [-9.007, -7.537, 16.79], [-5.111, -4.948, 16.859], [-3.284, -7.704, 18.444], [-7.796, -5.133, 18.378], [-3.821, -2.666, 18.524], [-7.791, -0.396, 18.434], [-7.555, -9.68, 18.446], [-6.04, -2.745, 20.647], [-2.154, -0.474, 20.658], [-10.656, -9.69, 20.634], [-6.473, -7.536, 20.669], [-2.151, -5.125, 20.639], [-9.22, -7.439, 22.236], [-4.807, -5.089, 22.21], [-9.262, -2.819, 22.294], [-4.715, -0.562, 22.367], [-5.013, -9.803, 22.14]]}, "structure_relaxed_in_r2scan": {"lattice_angstrom": [[-8.349, 0.0, 0.0], [-4.174, -11.807, 0.0], [-1.5, 5.798, 41.575]], "species": ["Bi", "Bi", "Bi", "Bi", "Bi", "Bi", "Bi", "Bi", "Bi", "In", "In", "P", "In", "P", "In", "P", "In", "P", "In", "P", "P", "In", "P", "In", "P", "P", "In", "P", "In", "In", "In", "P", "P", "In", "In", "P", "P", "In", "P", "In", "In", "In", "In", "In", "P", "P", "P", "P", "In", "In", "In", "In", "P", "P", "P", "P", "In", "In", "In", "In", "P", "P", "P", "P", "In", "In", "In", "In", "P", "P", "P", "P", "In", "In", "In", "In", "P", "P", "P", "P", "In", "In", "In", "In", "P", "P", "P", "P", "In", "In", "P", "P", "P", "In", "P", "In", "P", "In", "In", "P", "In", "In", "P", "P", "P", "In", "P", "In", "P", "In", "In", "Bi", "Bi", "Bi", "Bi", "Bi", "Bi", "Bi", "Bi", "Bi", "Bi", "Bi", "Bi", "Bi", "Bi", "Bi", "Bi", "Bi", "Bi", "Bi", "Bi", "Bi", "Bi", "Bi", "Bi", "Bi", "Bi", "Bi", "Bi"], "cartesian_positions_angstrom": [[-6.086, -1.567, -17.337], [-10.026, -8.327, -17.296], [-2.306, -3.922, -16.253], [-6.45, -10.348, -16.361], [-5.487, -4.335, -16.143], [-0.618, -1.162, -16.111], [-8.431, -6.132, -15.929], [-9.056, -11.398, -15.252], [-4.058, -7.126, -14.315], [-6.207, -8.943, -13.74], [-6.194, -3.03, -13.582], [-8.336, -1.576, -13.545], [-2.141, -2.977, -13.475], [-8.292, -7.408, -13.59], [-10.33, -8.944, -13.527], [-4.206, -1.404, -13.42], [-4.162, -6.012, -11.602], [-6.256, -10.294, -11.539], [-0.007, 0.031, -11.517], [-2.113, -4.473, -11.433], [-6.222, -4.467, -11.473], [-8.335, -5.891, -11.504], [-10.426, -10.341, -11.41], [-8.327, -11.782, -11.344], [-4.174, -7.364, -9.419], [-8.337, -1.473, -9.431], [-6.244, -8.846, -9.422], [-8.339, -7.379, -9.413], [-2.062, -2.966, -9.373], [-6.25, -2.959, -9.404], [-10.443, -8.824, -9.357], [-4.152, -1.501, -9.325], [-6.251, -10.322, -7.324], [-4.176, -5.9, -7.316], [0.003, -0.007, -7.319], [-2.076, -4.442, -7.294], [-6.262, -4.425, -7.308], [-8.337, -5.914, -7.312], [-10.435, -10.333, -7.298], [-4.164, 0.016, -7.279], [-6.262, -2.952, -5.218], [-2.087, -2.952, -5.218], [-6.262, -8.855, -5.218], [-10.436, -8.855, -5.218], [-8.349, -7.38, -5.218], [-4.174, -7.38, -5.218], [-4.174, -1.476, -5.218], [-8.349, -1.476, -5.218], [-4.174, 0.0, -3.131], [0.0, 0.0, -3.131], [-4.174, -5.904, -3.131], [-8.349, -5.904, -3.131], [-6.262, -4.428, -3.131], [-2.087, -4.428, -3.131], [-6.262, -10.331, -3.131], [-10.436, -10.331, -3.131], [-6.262, -8.855, -1.044], [-10.436, -8.855, -1.044], [-2.087, -2.952, -1.044], [-6.262, -2.952, -1.044], [-4.174, -1.476, -1.044], [-8.349, -1.476, -1.044], [-4.174, -7.38, -1.044], [-8.349, -7.38, -1.044], [-4.174, -5.904, 1.044], [-8.349, -5.904, 1.044], [0.0, 0.0, 1.044], [-4.174, 0.0, 1.044], [-6.262, -10.331, 1.044], [-10.436, -10.331, 1.044], [-2.087, -4.428, 1.044], [-6.262, -4.428, 1.044], [-2.087, -2.952, 3.131], [-6.262, -2.952, 3.131], [-10.436, -8.855, 3.131], [-6.262, -8.855, 3.131], [-4.174, -7.38, 3.131], [-8.349, -7.38, 3.131], [-8.349, -1.476, 3.131], [-4.174, -1.476, 3.131], [0.0, 0.0, 5.218], [-4.174, 0.0, 5.218], [-8.349, -5.904, 5.218], [-4.174, -5.904, 5.218], [-2.087, -4.428, 5.218], [-6.262, -4.428, 5.218], [-10.436, -10.331, 5.218], [-6.262, -10.331, 5.218], [-6.255, -8.844, 7.294], [-10.461, -8.838, 7.304], [-8.356, -1.502, 7.301], [-4.178, -1.506, 7.284], [-8.352, -7.381, 7.29], [-6.266, -2.956, 7.323], [-4.189, -7.345, 7.336], [-2.099, -2.98, 7.334], [-6.253, -10.398, 9.312], [-8.325, -0.03, 9.388], [-8.323, -5.869, 9.342], [-10.41, -10.362, 9.35], [-4.16, -0.053, 9.37], [-4.221, -5.884, 9.458], [-6.26, -4.349, 9.488], [-2.105, -4.435, 9.448], [-4.257, -7.564, 11.409], [-6.357, -9.075, 11.478], [-8.308, -7.394, 11.371], [-10.404, -8.887, 11.428], [-8.418, -1.499, 11.509], [-2.153, -3.03, 11.61], [-6.711, -3.386, 11.881], [-4.372, -1.222, 12.02], [-7.647, -5.85, 13.443], [-7.112, -10.881, 13.724], [-8.453, -0.291, 13.88], [-3.993, -7.007, 14.007], [-1.994, -4.642, 14.115], [-10.66, -9.67, 14.247], [-6.258, -2.735, 15.071], [-8.908, -2.751, 16.66], [-9.295, -12.053, 16.878], [-4.928, -9.816, 16.836], [-8.998, -7.568, 16.748], [-5.106, -5.02, 16.894], [-3.297, -7.716, 18.446], [-7.799, -5.151, 18.336], [-3.851, -2.64, 18.454], [-7.793, -0.344, 18.376], [-7.594, -9.725, 18.419], [-5.98, -2.729, 20.642], [-2.169, -0.417, 20.683], [-10.646, -9.671, 20.646], [-6.432, -7.488, 20.616], [-2.155, -5.095, 20.668], [-9.173, -7.405, 22.232], [-4.874, -5.216, 22.112], [-9.208, -2.77, 22.276], [-4.674, -0.533, 22.42], [-5.034, -9.766, 22.18]]}}, {"contact_face": "(10-11)", "contact_strains_percent": [4.2, -3.8], "area_angstrom2": 98.6, "formula": "Bi36In52P52", "electron_barrier_eV": 0.38, "hole_barrier_eV": 0.96, "interface_energy_J_per_m2": 0.64, "k_mesh": [4, 2, 1], "largest_force_eV_per_angstrom": 0.054, "relaxation_settled": true, "thickest_mixed_layer_angstrom": 0.0, "contact_atoms": 36, "contact_atoms_over_3.6_angstrom_from_the_semiconductors": 21, "structure_from_the_learned_potential": {"lattice_angstrom": [[-8.349, 0.0, 0.0], [-4.174, -11.807, 0.0], [-1.63, 4.771, 41.55]], "species": ["Bi", "Bi", "Bi", "Bi", "Bi", "Bi", "Bi", "Bi", "In", "In", "In", "In", "P", "P", "P", "P", "P", "In", "P", "In", "In", "P", "P", "In", "In", "P", "In", "P", "P", "In", "In", "P", "In", "In", "In", "In", "P", "P", "P", "P", "In", "In", "In", "In", "P", "P", "P", "P", "In", "In", "In", "In", "P", "P", "P", "P", "In", "In", "In", "In", "P", "P", "P", "P", "In", "In", "In", "In", "P", "P", "P", "P", "In", "In", "In", "In", "P", "P", "P", "P", "In", "In", "In", "P", "P", "P", "In", "P", "P", "In", "In", "In", "P", "P", "P", "In", "In", "P", "P", "In", "In", "P", "In", "P", "P", "P", "P", "P", "In", "In", "In", "In", "Bi", "Bi", "Bi", "Bi", "Bi", "Bi", "Bi", "Bi", "Bi", "Bi", "Bi", "Bi", "Bi", "Bi", "Bi", "Bi", "Bi", "Bi", "Bi", "Bi", "Bi", "Bi", "Bi", "Bi", "Bi", "Bi", "Bi", "Bi"], "cartesian_positions_angstrom": [[-8.558, -4.916, -14.971], [-0.184, -0.572, -14.328], [-3.945, -7.394, -14.077], [-5.353, -0.903, -14.239], [-6.005, -9.68, -13.972], [-5.737, -3.942, -14.022], [-2.23, -3.004, -13.721], [-9.524, -8.493, -13.362], [-8.52, -6.143, -11.594], [-12.415, -11.676, -11.488], [-4.232, -0.035, -11.552], [-4.177, -6.036, -11.476], [-2.116, -4.446, -11.46], [-6.347, -4.649, -11.507], [-10.33, -10.135, -11.382], [-6.274, -10.372, -11.415], [-8.295, -1.463, -9.464], [-6.265, -3.016, -9.494], [-4.188, -1.512, -9.457], [-2.059, -2.919, -9.42], [-6.284, -8.819, -9.367], [-8.342, -7.333, -9.318], [-4.162, -7.402, -9.326], [-10.398, -8.812, -9.239], [-8.349, -0.028, -7.324], [-6.25, -4.397, -7.328], [-4.173, -0.041, -7.334], [-2.078, -4.395, -7.322], [-6.265, -10.358, -7.318], [-4.172, -5.875, -7.287], [-8.336, -5.855, -7.265], [-10.431, -10.38, -7.256], [-6.262, -2.952, -5.218], [-2.087, -2.952, -5.218], [-6.262, -8.855, -5.218], [-10.436, -8.855, -5.218], [-8.349, -7.38, -5.218], [-4.174, -7.38, -5.218], [-4.174, -1.476, -5.218], [-8.349, -1.476, -5.218], [-4.174, 0.0, -3.131], [0.0, 0.0, -3.131], [-4.174, -5.904, -3.131], [-8.349, -5.904, -3.131], [-6.262, -4.428, -3.131], [-2.087, -4.428, -3.131], [-6.262, -10.331, -3.131], [-10.436, -10.331, -3.131], [-6.262, -8.855, -1.044], [-10.436, -8.855, -1.044], [-2.087, -2.952, -1.044], [-6.262, -2.952, -1.044], [-4.174, -1.476, -1.044], [-8.349, -1.476, -1.044], [-4.174, -7.38, -1.044], [-8.349, -7.38, -1.044], [-4.174, -5.904, 1.044], [-8.349, -5.904, 1.044], [0.0, 0.0, 1.044], [-4.174, 0.0, 1.044], [-6.262, -10.331, 1.044], [-10.436, -10.331, 1.044], [-2.087, -4.428, 1.044], [-6.262, -4.428, 1.044], [-2.087, -2.952, 3.131], [-6.262, -2.952, 3.131], [-10.436, -8.855, 3.131], [-6.262, -8.855, 3.131], [-4.174, -7.38, 3.131], [-8.349, -7.38, 3.131], [-8.349, -1.476, 3.131], [-4.174, -1.476, 3.131], [0.0, 0.0, 5.218], [-4.174, 0.0, 5.218], [-8.349, -5.904, 5.218], [-4.174, -5.904, 5.218], [-2.087, -4.428, 5.218], [-6.262, -4.428, 5.218], [-10.436, -10.331, 5.218], [-6.262, -10.331, 5.218], [-6.266, -8.849, 7.282], [-2.096, -2.94, 7.299], [-6.266, -2.951, 7.298], [-4.184, -1.478, 7.309], [-8.358, -7.385, 7.297], [-4.173, -7.382, 7.307], [-10.442, -8.876, 7.318], [-8.35, -1.481, 7.31], [-6.269, -10.382, 9.325], [-8.37, -5.853, 9.339], [-4.183, -5.872, 9.373], [-4.178, -0.044, 9.427], [-2.103, -4.395, 9.404], [-6.275, -4.394, 9.405], [-10.437, -10.368, 9.416], [-0.008, -0.033, 9.418], [-6.306, -8.816, 11.308], [-4.191, -7.407, 11.407], [-8.361, -7.339, 11.386], [-10.419, -8.825, 11.461], [-6.3, -2.924, 11.509], [-4.162, -1.524, 11.542], [-2.086, -3.027, 11.576], [-8.41, -1.466, 11.558], [-6.366, -10.134, 13.452], [-10.41, -10.383, 13.508], [-6.246, -4.443, 13.556], [-2.001, -4.676, 13.576], [-4.188, -6.04, 13.555], [-4.1, -0.055, 13.642], [-4.283, -11.67, 13.575], [-8.177, -6.165, 13.665], [-7.185, -8.505, 15.426], [-6.169, -2.962, 15.804], [-2.627, -3.963, 16.084], [-10.733, -9.672, 16.06], [-4.432, -7.383, 16.16], [-3.014, -0.95, 16.313], [-8.228, -0.55, 16.433], [-8.174, -4.846, 17.116], [-5.057, -5.379, 19.112], [-9.247, -7.716, 19.064], [-5.165, -9.985, 19.075], [-5.058, -0.64, 19.084], [-9.014, -3.084, 19.477], [-2.339, -5.533, 20.697], [-6.543, -7.642, 20.622], [-10.75, -10.064, 20.538], [-2.423, -0.393, 20.656], [-6.243, -3.04, 20.798], [-3.493, -7.548, 22.98], [-7.926, -10.193, 22.809], [-7.737, -0.731, 22.944], [-3.54, -2.953, 23.049], [-7.64, -5.333, 23.156], [-9.241, -7.739, 24.572], [-5.174, -10.165, 24.213], [-5.0, -0.648, 24.533], [-0.803, -2.946, 24.574], [-4.89, -5.307, 24.602]]}, "structure_relaxed_in_r2scan": {"lattice_angstrom": [[-8.349, 0.0, 0.0], [-4.174, -11.807, 0.0], [-1.734, 4.764, 41.462]], "species": ["Bi", "Bi", "Bi", "Bi", "Bi", "Bi", "Bi", "Bi", "In", "In", "In", "In", "P", "P", "P", "P", "P", "In", "P", "In", "In", "P", "P", "In", "In", "P", "In", "P", "P", "In", "In", "P", "In", "In", "In", "In", "P", "P", "P", "P", "In", "In", "In", "In", "P", "P", "P", "P", "In", "In", "In", "In", "P", "P", "P", "P", "In", "In", "In", "In", "P", "P", "P", "P", "In", "In", "In", "In", "P", "P", "P", "P", "In", "In", "In", "In", "P", "P", "P", "P", "In", "In", "In", "P", "P", "P", "In", "P", "P", "In", "In", "In", "P", "P", "P", "In", "In", "P", "P", "In", "In", "P", "In", "P", "P", "P", "P", "P", "In", "In", "In", "In", "Bi", "Bi", "Bi", "Bi", "Bi", "Bi", "Bi", "Bi", "Bi", "Bi", "Bi", "Bi", "Bi", "Bi", "Bi", "Bi", "Bi", "Bi", "Bi", "Bi", "Bi", "Bi", "Bi", "Bi", "Bi", "Bi", "Bi", "Bi"], "cartesian_positions_angstrom": [[-8.505, -4.913, -14.981], [-0.214, -0.621, -14.323], [-3.986, -7.403, -14.079], [-5.301, -0.808, -14.266], [-6.039, -9.715, -13.982], [-5.721, -3.884, -14.018], [-2.273, -3.039, -13.775], [-9.567, -8.526, -13.344], [-8.537, -6.146, -11.634], [-12.445, -11.682, -11.491], [-4.217, -0.06, -11.563], [-4.183, -6.032, -11.471], [-2.124, -4.434, -11.487], [-6.349, -4.637, -11.522], [-10.336, -10.173, -11.377], [-6.293, -10.367, -11.405], [-8.295, -1.464, -9.465], [-6.262, -3.017, -9.493], [-4.186, -1.517, -9.453], [-2.058, -2.926, -9.429], [-6.293, -8.81, -9.371], [-8.349, -7.316, -9.341], [-4.158, -7.406, -9.328], [-10.389, -8.819, -9.251], [-8.35, -0.024, -7.331], [-6.252, -4.398, -7.326], [-4.17, -0.04, -7.339], [-2.082, -4.396, -7.322], [-6.266, -10.35, -7.32], [-4.173, -5.876, -7.294], [-8.338, -5.854, -7.272], [-10.428, -10.376, -7.257], [-6.262, -2.952, -5.218], [-2.087, -2.952, -5.218], [-6.262, -8.855, -5.218], [-10.436, -8.855, -5.218], [-8.349, -7.38, -5.218], [-4.174, -7.38, -5.218], [-4.174, -1.476, -5.218], [-8.349, -1.476, -5.218], [-4.174, 0.0, -3.131], [0.0, 0.0, -3.131], [-4.174, -5.904, -3.131], [-8.349, -5.904, -3.131], [-6.262, -4.428, -3.131], [-2.087, -4.428, -3.131], [-6.262, -10.331, -3.131], [-10.436, -10.331, -3.131], [-6.262, -8.855, -1.044], [-10.436, -8.855, -1.044], [-2.087, -2.952, -1.044], [-6.262, -2.952, -1.044], [-4.174, -1.476, -1.044], [-8.349, -1.476, -1.044], [-4.174, -7.38, -1.044], [-8.349, -7.38, -1.044], [-4.174, -5.904, 1.044], [-8.349, -5.904, 1.044], [0.0, 0.0, 1.044], [-4.174, 0.0, 1.044], [-6.262, -10.331, 1.044], [-10.436, -10.331, 1.044], [-2.087, -4.428, 1.044], [-6.262, -4.428, 1.044], [-2.087, -2.952, 3.131], [-6.262, -2.952, 3.131], [-10.436, -8.855, 3.131], [-6.262, -8.855, 3.131], [-4.174, -7.38, 3.131], [-8.349, -7.38, 3.131], [-8.349, -1.476, 3.131], [-4.174, -1.476, 3.131], [0.0, 0.0, 5.218], [-4.174, 0.0, 5.218], [-8.349, -5.904, 5.218], [-4.174, -5.904, 5.218], [-2.087, -4.428, 5.218], [-6.262, -4.428, 5.218], [-10.436, -10.331, 5.218], [-6.262, -10.331, 5.218], [-6.266, -8.848, 7.289], [-2.094, -2.939, 7.308], [-6.263, -2.947, 7.302], [-4.182, -1.474, 7.31], [-8.359, -7.381, 7.302], [-4.173, -7.379, 7.31], [-10.44, -8.875, 7.326], [-8.349, -1.475, 7.313], [-6.272, -10.373, 9.334], [-8.361, -5.851, 9.35], [-4.176, -5.875, 9.384], [-4.176, -0.043, 9.433], [-2.098, -4.396, 9.413], [-6.268, -4.394, 9.407], [-10.434, -10.36, 9.426], [-0.007, -0.026, 9.426], [-6.312, -8.822, 11.331], [-4.195, -7.407, 11.42], [-8.349, -7.319, 11.414], [-10.406, -8.811, 11.472], [-6.294, -2.926, 11.515], [-4.16, -1.524, 11.545], [-2.081, -3.024, 11.586], [-8.405, -1.463, 11.561], [-6.355, -10.161, 13.469], [-10.391, -10.375, 13.508], [-6.234, -4.422, 13.582], [-1.991, -4.657, 13.611], [-4.175, -6.023, 13.556], [-4.102, -0.067, 13.657], [-4.247, -11.682, 13.59], [-8.151, -6.158, 13.707], [-7.146, -8.518, 15.433], [-6.096, -2.996, 15.861], [-2.616, -3.927, 16.108], [-10.707, -9.697, 16.068], [-4.396, -7.379, 16.168], [-3.056, -0.896, 16.353], [-8.175, -0.585, 16.437], [-8.176, -4.849, 17.177], [-5.107, -5.391, 19.025], [-9.272, -7.738, 19.027], [-5.222, -9.945, 19.039], [-5.111, -0.634, 19.054], [-9.035, -3.117, 19.518], [-2.39, -5.57, 20.665], [-6.587, -7.615, 20.626], [-10.807, -10.04, 20.529], [-2.445, -0.369, 20.613], [-6.237, -3.078, 20.774], [-3.436, -7.515, 22.985], [-7.95, -10.217, 22.754], [-7.711, -0.752, 22.916], [-3.538, -2.953, 23.034], [-7.612, -5.332, 23.162], [-9.173, -7.739, 24.592], [-5.183, -10.185, 24.146], [-4.987, -0.642, 24.546], [-0.786, -2.938, 24.553], [-4.845, -5.276, 24.634]]}}], "notes_on_the_results": {"notes": ["the search could add or remove atoms at the chemical potentials given, as if from a reservoir, and the interface energy includes what that gained; had the two crystals been their only source, with pure elements left over, the same cells would give 0.59 J/m², or less if those elements reacted in turn"]}, "run_times": ["structure search with the learned potential PET-MAD, 5 runs (129 to 142 atoms): 510 to 819 s each on 16 vCPUs (AMD EPYC).", "r²SCAN relaxation in our DFT code, 4 runs (136 to 142 atoms): 127 to 150 s each on 16 vCPUs (AMD EPYC).", "r²SCAN single point in our DFT code (142 atoms): 397 s on 16 vCPUs (AMD EPYC).", "r²SCAN single point in our DFT code, 3 runs (136 to 140 atoms): 112 to 439 s each on 16 vCPUs (AMD EPYC, Intel Xeon)."]}